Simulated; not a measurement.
{"material": "P4/mmm FeNi(101) on P6₃/mmc Cd(0001)", "family": "joints between two conductors", "design": {"substrate": "Cd", "film": "FeNi", "fit": 1}, "method": "One abrupt interface between two stoichiometric slabs in vacuum, at 0 K, with the film strained to the substrate. Indices are on the axes of each space group's standard setting. Each crystal was relaxed beforehand in r²SCAN+rVV10 in VASP. The learned potential PET-MAD ranked its faces and endings, and with D3 chose the arrangement, and but for magnetic metals and some other magnets set the film's thinning and inner displacements and each slab's far face, which DFT holds as they are. r²SCAN+rVV10 in our DFT code (PAW, 480 eV, dipole correction) relaxed up to 6 Å on each side of the interface, and the same atoms of each slab alone, for up to three pairs of endings. The values are those of the pair with the highest work of separation less the cost of its two cuts, which is the potential's less what the bare slabs gain in DFT.", "check_against_measurements": {"summary": "The works were compared with published values for 30 pairs. The 6 pairs of solid elements, whose values rest on estimated surface energies, were 0.27 J/m² off (root mean square), but the 24 of a metal on a carbide, nitride or boride, mostly measured as liquid drops and then raised by 28% (the median by which the solid metals' calculated surface energies exceed their liquids' measured surface tensions), were 1.3 J/m² too high on average, and their differences hardly beat predicting none (1.15 against 1.26 J/m²). The work functions of 41 faces, nearly all of elements, were 0.31 eV off, and 0.11 eV too low on average. Works between other compounds, and the distance, are unchecked. About a fifth of the library was added after this comparison: most of its magnets, ordered alloys and semimetals, every crystal of over 24 atoms, and those with Pr, Nd or a noble gas.", "properties": {"work of separation": {"bar": "missed, with an error in a change of 1.18 J/m², against a bar of 0.45 and 1.44 for predicting no change", "least_change_taken_as_resolved": "1.45 J/m²"}, "contact potential": {"bar": "missed, with an error in a change of 0.41 eV, against a bar of 0.30 and 0.82 for predicting no change", "least_change_taken_as_resolved": "0.45 eV"}}}, "warnings": ["r²SCAN often makes a magnetic metal's moments too large, as it may FeNi's.", "Nothing tests how far the two crystals would react in time, or whether this interface could be grown. Other faces, endings or oxygen contents can give very different values."], "substrate": {"formula": "Cd", "space_group": "P6_3/mmc", "lattice_lengths_A": [2.981, 2.981, 5.549], "face": "(0001)", "cells_in_the_ending": 1, "outer_planes_before_relaxing": "Cd, Cd at 2.8 Å", "bare_work_function_eV": 3.79}, "film": {"formula": "FeNi", "space_group": "P4/mmm", "lattice_lengths_A": [2.498, 2.498, 3.536], "face": "(101)", "cells_in_the_ending": 1, "outer_planes_before_relaxing": "FeNi, FeNi at 2.0 Å", "on_the_relaxed_bare_face": "each element's outermost atom lies at a depth of 0.0 Å for Fe and 0.0 Å for Ni", "note": "The lattice lengths are the unstrained crystal's, and the bare levels the strained film's.", "bare_work_function_eV": 4.84}, "fit": "2 cells of FeNi(101) on 3 of Cd(0001), with [1-1-1] along [1-100], in 23.1 Å² and 39 atoms; the film is strained by +3.4% and +3.3% in the plane and −3.6% along its normal", "values": {"work_of_separation_J_per_m2": 2.22, "shortest_distance_across_A": 2.55, "contact_potential_eV": 1.05}, "standard_errors": {}, "definitions": {"work_of_separation_J_per_m2": "The energy to part the interface into two relaxed slabs, with the film still strained.", "shortest_distance_across_A": "The shortest distance between an atom of the substrate and one of the film.", "contact_potential_eV": "The film's work function less the substrate's, on the bare faces that join."}, "search": ["the learned potential PET-MAD, with D3's dispersion, relaxed 32 placings, and has a work of separation of 2.67 J/m² for this one", "Cd ends, before relaxing and in one cell of its face, in Cd, Cd at 2.8 Å", "FeNi ends, before relaxing and in one cell of its face, in FeNi, FeNi at 2.0 Å", "FeNi's (101) is (111) on the fcc-like axes that are often used for it", "the potential has no spin, and was given Cr in place of Fe", "in the search, magnetic FeNi kept its bulk's structure throughout"], "other_endings": [], "bonding": "shortest distance across 2.55 Å (Ni–Cd, the film's atom first); contacts within 1.17 times their covalent radii and 0.7 Å of both atoms' shortest: Ni–Cd 13.0 per nm² at 2.55–3.06 Å, Fe–Cd 21.7 per nm² at 2.76–3.21 Å", "magnetism": ["bulk FeNi is ferromagnetic, with 2.9 µB on Fe and 0.7 µB on Ni and 3.5 µB for each formula unit, which came lowest from 10 collinear starts in VASP's r²SCAN before it was relaxed, by 135 meV for each magnetic atom; longer and non-collinear orders weren't tried, and the real crystal's may differ", "in our DFT code's spheres, which differ from VASP's, its magnetic atoms nearest the interface have 3.0 µB on Fe and 0.7 to 0.8 µB on Ni, against 3.2 µB on Fe and 0.8 µB on Ni at the bare face; inside the slab they have 3.0 µB on Fe and 0.8 µB on Ni", "with spins started as in the bulk, the joined cell has 43.5 µB, and its parts 44.0"], "moments_of_the_structures_atoms_bohr_magnetons": [0.0, -0.0, 0.0, 0.0, -0.02, 0.0, 0.0, 0.0, 0.0, -0.01, 0.0, 0.0, 0.0, 0.0, -0.01, 3.15, 0.82, 2.98, 0.81, 3.0, 0.78, 3.0, 0.78, 2.97, 0.82, 3.03, 0.76, 3.15, 0.82, 2.98, 0.81, 3.0, 0.79, 3.0, 0.79, 2.97, 0.79, 3.03, 0.72], "structure": {"cell_A": [[0.0, 5.163, 0.0], [-4.471, -2.582, 0.0], [0.0, 0.0, 38.4]], "symbols": "Cd Cd Cd Cd Cd Cd Cd Cd Cd Cd Cd Cd Cd Cd Cd Fe Ni Fe Ni Fe Ni Fe Ni Fe Ni Fe Ni Fe Ni Fe Ni Fe Ni Fe Ni Fe Ni Fe Ni", "substrate_atoms": 15, "positions_from_the_learned_potential_A": [[-1.5, 0.86, 7.69], [-2.98, 1.72, 10.5], [-1.49, 0.86, 13.22], [-2.99, 1.72, 15.9], [-1.51, 0.87, 18.46], [-2.99, -1.72, 7.69], [-0.0, 1.72, 10.5], [-2.98, -1.72, 13.22], [-0.01, 1.7, 15.84], [-3.01, -1.7, 18.53], [-0.0, 3.44, 7.69], [-1.49, -0.86, 10.5], [-0.0, 3.44, 13.22], [-1.5, 4.29, 15.9], [-4.46, 0.8, 18.44], [-3.98, 2.57, 30.71], [-1.75, 1.28, 30.71], [-3.24, 1.28, 28.75], [-3.24, -1.3, 28.75], [-2.5, -0.0, 26.78], [-2.5, 2.58, 26.78], [-3.99, 2.58, 24.81], [-1.75, 1.29, 24.81], [-3.24, 1.29, 22.85], [-3.24, -1.29, 22.85], [-2.5, -0.0, 20.88], [-2.5, 2.58, 20.88], [-1.75, 3.86, 30.71], [-3.98, -0.01, 30.71], [-1.0, 2.58, 28.75], [-1.0, -0.01, 28.75], [-0.26, 1.29, 26.78], [-0.26, 3.87, 26.78], [-1.75, 3.87, 24.81], [-3.99, -0.0, 24.81], [-1.01, 2.58, 22.85], [-1.01, -0.0, 22.85], [-0.26, 1.29, 20.88], [-0.26, 3.87, 20.88]], "relaxed_positions_A": [[-1.5, 0.86, 7.69], [-2.98, 1.72, 10.5], [-1.49, 0.86, 13.22], [-2.99, 1.73, 15.9], [-1.49, 0.86, 18.5], [-2.99, -1.72, 7.69], [-0.0, 1.72, 10.5], [-2.98, -1.72, 13.22], [-0.01, 1.72, 15.87], [-2.99, -1.72, 18.54], [-0.0, 3.44, 7.69], [-1.49, -0.86, 10.5], [0.0, 3.44, 13.22], [-1.5, 4.3, 15.89], [-4.45, 0.82, 18.49], [-4.0, 2.63, 30.83], [-1.76, 1.33, 30.83], [-3.25, 1.34, 28.87], [-3.25, -1.25, 28.87], [-2.51, 0.05, 26.9], [-2.51, 2.63, 26.9], [-3.98, 2.59, 24.89], [-1.74, 1.3, 24.9], [-3.24, 1.31, 22.9], [-3.23, -1.29, 22.89], [-2.5, -0.04, 20.91], [-2.45, 2.51, 20.91], [-1.76, 3.92, 30.83], [-4.0, 0.04, 30.83], [-1.02, 2.63, 28.87], [-1.02, 0.05, 28.87], [-0.27, 1.34, 26.9], [-0.27, 3.92, 26.9], [-1.74, 3.88, 24.89], [-3.98, 0.01, 24.9], [-1.0, 2.6, 22.9], [-1.01, 0.03, 22.91], [-0.21, 1.29, 20.91], [-0.27, 3.91, 20.97]], "largest_force_eV_per_A": 0.048}, "run_times": ["structure search with the learned potential PET-MAD and D3 (39 atoms): 58 s on 16 vCPUs (AMD EPYC).", "r²SCAN+rVV10 relaxation of a slab in our DFT code, 3 runs (15 to 39 atoms): 21 to 297 s each on 16 vCPUs (AMD EPYC, Intel Xeon).", "r²SCAN+rVV10 single point of a slab in our DFT code, 3 runs (15 to 39 atoms): 27 to 408 s each on 16 vCPUs (AMD EPYC, Intel Xeon)."]}